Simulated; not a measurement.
{"formula": "Cu3GeO4", "space_group": "Pmn2_1", "property": "piezoelectric response", "method": {"name": "PBEsol+U (U = 7 eV on Cu), from the Berry phases and stresses of strained cells, the Born charges and the vibrations at Γ, at 0 K, in its magnetic order", "program": "dft", "known_error": "In our tests of r²SCAN on three crystals like wurtzite, d₃₃ was 2 to 20% from the measured one, and a soft crystal's coefficients, or those whose electrons' and atoms' parts largely cancel, can be much further off; none of those tests was on a magnet or was in PBEsol+U."}, "notes": ["The coefficients are the independent ones of one domain, in Voigt's notation, with x along a and y in the plane of a and b. e is for a held strain, and d for a free crystal. Both change sign in the inverted crystal.", "HSE06, or a U, can also open a gap in a crystal that is really a metal, and an insulator's response then doesn't apply to it.", "The remaining notes are on the crystal's structure and ground state.", "r²SCAN binds monovalent Cu in oxides too weakly against divalent Cu and the metal, by about 0.1 eV for each Cu atom in our test against measurement. So it makes Cu₂O unstable against CuO and Cu, though the real one is stable.", "Without a U, r²SCAN can turn an insulating oxide or halide with moments into a metal.", "r²SCAN can give a metal moments that are too large, or that the real one lacks, and can choose the wrong order."], "caution": "Some of these results are doubtful; see the notes after them.", "values": {"largest_longitudinal_e_C_per_m2": 0.64, "largest_longitudinal_d_pC_per_N": null, "largest_shear_d_pC_per_N": null, "size_of_hydrostatic_d_pC_per_N": 0.9, "largest_longitudinal_g_mV_m_per_N": null, "largest_thickness_coupling_k2_percent": 2.2, "largest_shear_thickness_coupling_k2_percent": null, "largest_clamped_film_e31f_C_per_m2": 1.2, "largest_harvesting_figure_GPa": null, "e_C_per_m2": {"e15": 0.2, "e24": 0.43, "e31": 0.38, "e32": 0.33, "e33": -0.64}, "d_pC_per_N": null, "elastic_constants_GPa": {"C11": 234, "C12": 91.3, "C13": 71.7, "C22": 164, "C23": 78.8, "C33": 152, "C44": 4.5, "C55": 19.6, "C66": 34.9}}, "structure": {"cell": {"a": 6.423, "b": 5.471, "c": 5.244}, "sites": [["Cu", "2a", 0, 0.2342, 0], ["Cu", "4b", 0.2159, 0.6329, 0.0065], ["Ge", "2a", 0, 0.8781, 0.4553], ["O", "2a", 0, 0.1817, 0.5607], ["O", "2a", 0, 0.8695, 0.113], ["O", "4b", 0.2136, 0.709, 0.5709]], "relaxed_in": "r²SCAN", "starting_structure": "a calculated one from the Alexandria database"}, "ground_state": {"method": "r²SCAN", "program": "dft", "energy_above_hull_meV_per_atom": 117, "magnetic_order": "ferromagnetic", "kind_of_order_is_decided_in_this_method": false}, "notes_on_the_results": {"notes": ["In r²SCAN the gap is under 0.3 eV, so the crystal was relaxed again in PBEsol+U, with a U of 7 eV on Cu. These results are for that crystal, and the structure that is given is the one from which it began. The new cell is 1.0% larger, and its gap on the k-mesh is 0.21 eV. Part of any difference from a crystal whose values are in another functional is then the functional's.", "Strain coefficients, for a free crystal, as calculated but too unsure to count: d₁₅ = 10.0, d₂₄ = 95.2, d₃₁ = 2.2, d₃₂ = 4.4 and d₃₃ = −7.5 pC/N.", "The longitudinal e is largest in size along c, at −0.64 C/m². Of that, +0.82 comes from the electrons with the atoms held, and −1.46 from the atoms' shifts.", "A plate's most nearly longitudinal thickness vibration has a coupling k² of up to 2.2%, with the plate's normal along c. Along it, the static permittivity with the cell held is 13.6, and the stiffness against stretching is 152 GPa. A shear thickness vibration's k² is too unsure to count as a result, since a small error in the forces would change it by more than a quarter.", "In a film that its substrate holds in the plane, the transverse coefficient e₃₁,f, which is the charge on its faces for a stretch in the plane, is up to 1.20 C/m² in size, with the film's normal along (x, y, z) = (0.00, 0.98, 0.20). With that normal, e₃₁,f is −1.20 C/m² for a stretch along (x, y, z) = (0.00, −0.20, 0.98), against −0.22 for one across that. Of the −1.20, +1.03 comes from the electrons with the atoms held, and −2.23 from the atoms' shifts. Its square over the permittivity is too unsure to count as a result, since a small error in the forces would change that by more than a quarter.", "The strain coefficients d are too unsure to count one by one, since together they would change by more than a quarter with C₁₁, C₂₂, … C₆₆ each 1 GPa stiffer and the vibrations stiffer by their likely error. Most of that change comes from the vibrations, the lowest of which is at 56 cm⁻¹. So stiffened, the largest longitudinal d would be 23.3 pC/N, a plate's largest voltage coefficient g would be 178 mV m/N and the largest shear coefficient would be 59.7 pC/N. The hydrostatic coefficient, which is the polarisation that an equal pressure on all sides gives, is less sensitive, and is 0.9 pC/N in size. For a field along the polar axis, in whichever sense gives the larger result, the least of the three principal strain coefficients is −4.4 pC/N.", "Those oversensitive figures came out as follows: the shear k² 27.3%, e₃₁,f²/ε 11.7 GPa, the largest longitudinal d 37.0 pC/N, a plate's largest g 259.1 mV m/N and the largest shear coefficient 95.2 pC/N.", "The crystal has no gap in r²SCAN, and a separate run found one of 0.46 eV in HSE06.", "The remaining notes are on the crystal's structure and ground state.", "The magnetic order is undecided, since the lowest states are too close to rank with confidence."]}, "run_times": {"this_property": ["PBEsol+U single point, 6 runs (16 atoms, spin-polarised): from 17 s (36 k-points, light settings) to 2.0 min (256 k-points) on 4 vCPUs (Intel Xeon), summing to 5.2 min.", "PBEsol+U search for the lowest filling of the orbitals, 2 runs (16 atoms, 3×3×3 k-mesh, spin-polarised, light settings): 36 s to 6.7 min each on 4 vCPUs (Intel Xeon).", "PBEsol+U relaxation (16 atoms, 200 k-points, spin-polarised, 9 steps): 76 s on 16 vCPUs (Intel Xeon).", "PBEsol+U single point with band energies (16 atoms, 200 k-points, bands at 144 k-points, spin-polarised): 54 s on 16 vCPUs (Intel Xeon).", "PBEsol+U single point with band energies, 2 runs (16 atoms, 200 k-points, spin-polarised): 68 s (bands at 14 k-points) and 70 s (bands at 19 k-points) on 4 vCPUs (Intel Xeon).", "PBEsol+U DFPT Γ-point phonons, permittivity and Born charges with their ground state (16 atoms, 200 k-points, 2,352-point k-mesh for the field's response in a reduced basis, spin-polarised): 24 min on 32 vCPUs (Intel Xeon).", "PBEsol+U single point with Berry-phase polarisation, 7 runs (16 atoms, 504 k-points, spin-polarised): 28 to 71 s each on 16 vCPUs, summing to 6.2 min.", "Together these used 16 vCPU-hours."]}}